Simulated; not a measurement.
{"formula": "ZrPt5Au2", "space_group": "Fmmm", "property": "electric field gradients and quadrupole couplings", "method": {"name": "r²SCAN", "program": "dft", "known_error": "These runs use's own PAW data, which differ from the ground state's."}, "notes": ["The gradients are for atoms at rest. Vzz is the tensor's principal value of largest size. A coupling is the size of eQVzz/h, for the isotope's tabulated quadrupole moment Q (Stone, IAEA, INDC(NDS)-0833, 2021). A site's number counts its element's sites in the structure's order.", "Spin–orbit coupling is left out, which can move the gradients at and beside Pt and Au. In our tests it moved some heavy elements' by next to nothing, and Bi's in Bi₂Se₃ by over half."], "caution": "Some of these results are doubtful; see the notes after them.", "values": {"sites": {"Zr": {"Vzz_1e21_V_per_m2": -3.62, "asymmetry": 0.85, "isotope": "91Zr", "quadrupole_coupling_size_MHz": 15.4, "highest_NQR_line_MHz": 4.18}, "Pt1": {"Vzz_1e21_V_per_m2": 12.5, "asymmetry": 0.33}, "Pt2": {"Vzz_1e21_V_per_m2": 12.0, "asymmetry": 0.51}, "Au": {"Vzz_1e21_V_per_m2": 6.19, "asymmetry": 0.24, "Vzz_axis": "along c (along its bonds to Pt and Zr)", "isotope": "197Au", "quadrupole_coupling_size_MHz": 81.9, "highest_NQR_line_MHz": 41.4}}}, "structure": {"cell": {"a": 5.757, "b": 7.84, "c": 11.601}, "sites": [["Zr", "4a", 0, 0, 0], ["Pt", "4b", 0, 0, 0.5], ["Pt", "16j", 0.25, 0.25, 0.1228], ["Au", "8i", 0, 0, 0.254]], "relaxed_in": "r²SCAN", "starting_structure": "a calculated one from the Alexandria database"}, "ground_state": {"method": "r²SCAN", "program": "dft", "energy_above_hull_meV_per_atom": 85, "magnetic_order": "none"}, "notes_on_the_results": {"notes": ["By Löwdin's projections in the DFT code, Au's d orbitals hold 9.67 electrons, and dxy + dx²−y² − (dxz + dyz)/2 − dz² is +0.04, with z along the axis of Vzz. These counts move charge from anions to cations, so they compare only between sites with like neighbours, and to about 0.03 electron. A positive imbalance makes Vzz more positive, but uneven p orbitals, which aren't counted, often outweigh it.", "The gradient at Pt1 and Pt2 is what is left of large parts that cancel.", "The gradient at Au is less sure than the known error says. Those of linear gold(I) were 11 to 38% too small, and those of square-planar gold(III) up to 1.9 mm/s off, most of all where the measured one is near zero.", "At Zr, Pt1 and Pt2, a coarser mesh of k-points may change the gradient by up to a quarter, or by 0.04 × 10²¹ V/m² where it is small.", "We haven't compared a gradient at Pt1 and Pt2 with measurement, so the known error doesn't cover it.", "Where the asymmetry is near 1, Vzz's sign and axis say little."]}, "run_times": {"this_property": ["r²SCAN single point with electric field gradients (8 atoms, 3,072 k-points): 2.0 min on 4 vCPUs (Intel Xeon).", "r²SCAN single point with electric field gradients on a coarser k-mesh as a check (8 atoms, 1,536 k-points): 97 s on 4 vCPUs (Intel Xeon).", "r²SCAN single point (8 atoms, 720 k-points): 31 s on 4 vCPUs (AMD EPYC).", "Together these used 17 vCPU-minutes."]}}